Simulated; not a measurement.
{"formula": "In2ZrBr2Cl4", "space_group": "C2/m", "property": "band gap", "method": {"name": "HSE06, without phonons or spin–orbit coupling, but for the values that name the coupling", "program": "dft", "known_error": "In our tests on 31 oxides and halides of Zn, Cd, Ga, In, Ge, Sn or Sb, HSE06's gap was nearly always narrower than the measured one, by 0.55 eV on average."}, "notes": ["Coordinates of k are in the reciprocal axes of the conventional cell."], "caution": "The crystal's structure or ground state is in some doubt; see the notes after the results.", "values": {"band_gap_eV": 3.08, "gap_type": "indirect", "valence_top_at": "zone-boundary point k = (0.5, 0.5, −0.5)", "conduction_bottom_at": "Γ", "least_direct_gap_eV": 3.28, "least_direct_gap_at": "zone-boundary point k = (0.5, 0.5, −0.5)", "band_gap_with_spin_orbit_eV": 3.05}, "structure": {"cell": {"a": 12.674, "b": 6.998, "c": 7.135, "beta": 124.99}, "sites": [["In", "4i", 0.2435, 0, 0.7719], ["Zr", "2a", 0, 0, 0], ["Br", "4i", 0.2508, 0, 0.3134], ["Cl", "8j", 0.0294, 0.2469, 0.7876]], "relaxed_in": "r²SCAN+rVV10", "starting_structure": "a calculated one from the Alexandria database"}, "ground_state": {"method": "r²SCAN+rVV10", "program": "dft", "energy_above_hull_meV_per_atom": 4, "band_gap_eV": 2.47, "magnetic_order": "none"}, "notes_on_the_results": {"notes": ["The gap with spin–orbit coupling is HSE06's, less the 0.03 eV that the coupling takes from the gap in r²SCAN on this structure.", "The remaining notes are on the crystal's structure and ground state.", "The crystal's relaxation moved far from the starting structure."]}, "run_times": {"this_property": ["HSE06 single point with band energies (9 atoms, 48 k-points, bands at 3 k-points): 11 s on 16 vCPUs (AMD EPYC).", "r²SCAN single point, 2 runs (9 atoms): 13 s (48 k-points) and 27 s (144 k-points) on 4 vCPUs (Intel Xeon).", "r²SCAN single point with band energies (9 atoms, 48 k-points, bands at 88 k-points): 5 s on 16 vCPUs (AMD EPYC).", "r²SCAN single point with band energies (9 atoms, 48 k-points, bands at 47 k-points): 25 s on 4 vCPUs (Intel Xeon).", "r²SCAN+SOC single point with band energies (9 atoms, 48 k-points, with a search for the band edges over many further k-points): 19 s on 16 vCPUs (Intel Xeon).", "Together these used 14 vCPU-minutes.", "Of these, the runs added for a study of the band edges with spin–orbit coupling (methods run: r²SCAN, r²SCAN+SOC) used 11 vCPU-minutes.", "A calculation may also rest on runs that weren't added for it."]}}